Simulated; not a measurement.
{"title": "The residual resistivity of Al3Nb (D022) with a long-range order of 0.00", "composition, at.%": {"Al": 75.0, "Nb": 25.0}, "the perfect crystal": "Al3Nb (D022), I4/mmm (139)", "series": ["The residual resistivity of Al3Nb (D022) as it loses its order", "The residual resistivity of aluminides with a long-range order of about 0"], "method": "The Kubo–Greenwood formula, summed by our own script on the levels and velocities of plane-wave PAW DFT in VASP 6.6.1, in r²SCAN, PBEsol and LDA, all on structures that PBEsol relaxed at 400 eV on 2×2×2 k-points. Each method has one self-consistent run on each cell, on 8 other inequivalent k-points, at 400 eV, with a Gaussian smearing of 0.1 eV and the PBE PAW datasets Al and Nb_pv. The runs have no spin, and no moments were tried. A periodic cell conducts perfectly by itself, so each one's conductivity, as a mean over directions, was summed with an added scattering rate η of 0.1 to 0.5 eV (a Lorentzian's half width), and fitted to 1/(ρ + aη) + cη. The result is the cells' mean ρ, and the extrapolation is our own. The atoms are at rest, so it leaves out phonons, as well as grain boundaries, surfaces, spin–orbit coupling and localisation beyond the cell.", "structures found by": "Three supercells of different shapes each had 144 Al and 48 Nb sites. In each, 36 random atoms of each element swapped places. The long-range order is 1 less the shares of each element's sites that hold the other, so that 0 is random. Each cell was shaken and relaxed on the learned potential PET-MAD, and PBEsol then relaxed its atoms and its cell. The disorder is frozen in, and wasn't annealed. We didn't calculate whether the crystal would hold so much, or would hold it in this form, so a real film may instead have other defects, clusters or a second phase.", "our tests": "We compared about 680 of our results with about 3 defects for each 100 sites, in PBEsol, with the dilute limit by another method and program, which they needn't match exactly. In hosts with ample carriers, about 530 defects with no spin gave a median of 0.99 times that limit, with four fifths between 0.78 and 1.22 times, and all between 0.3 and 2.5. Another 70 weak scatterers, whose limit is under 5 µΩ·cm, gave 0.8 to 2.3 times, and 34 that were run with spin 0.2 to 1.9. In semimetals and other hosts with few carriers, 46 gave 0.1 to 3.3 times. That leaves out the cases that we call unresolved and ten whose guests lay in another place, and no larger amount was compared. The functionals share these errors, so their spread is no bound on them.", "lab check": "This method narrowly passed its lab check on crystals. r²SCAN (or PBEsol, for three with moments) was off by a factor of 1.32 on average, where our limit for passing is 1.35, against the measured residual resistivities of 21 crystals with 2 to 26% of vacancies or solutes. It gave 0.6 to 1.3 times the measured value, but 3.5 times for one nitride whose perfect crystal is unstable. It put in the right order all ten pairs that differ only in amount, and whose measured values differ by over 20%. None had interstitials or exchanged atoms, and none was of NiAl, TiN, Ru, Mo, Rh or Ir.", "doubts": ["Some of these results are doubtful; see the notes after them."], "results": {"r²SCAN": {"the residual resistivity, in µΩ·cm": 132, "the same from each cell alone, µΩ·cm": [127, 128, 139], "the same from η of 0.2 to 0.6 eV, µΩ·cm": 132, "states at the Fermi level, per eV and atom": 0.47, "the perfect crystal's states there": 0.14, "energy over the perfect crystal, eV per atom": 0.314}, "PBEsol": {"the residual resistivity, in µΩ·cm": 127, "the same from each cell alone, µΩ·cm": [125, 124, 134], "the same from η of 0.2 to 0.6 eV, µΩ·cm": 127, "states at the Fermi level, per eV and atom": 0.52, "the perfect crystal's states there": 0.15, "energy over the perfect crystal, eV per atom": 0.282}, "LDA": {"the residual resistivity, in µΩ·cm": 127, "the same from each cell alone, µΩ·cm": [124, 123, 133], "the same from η of 0.2 to 0.6 eV, µΩ·cm": 126, "states at the Fermi level, per eV and atom": 0.52, "the perfect crystal's states there": 0.15, "energy over the perfect crystal, eV per atom": 0.29}}, "the methods' range, as % of their mean": 4, "each element's rough share of the states at the Fermi level within the atoms' spheres, in r²SCAN, %": {"Al": 21, "Nb": 79}, "the relaxed cells, in PBEsol": {"density, g/cm³": 4.41, "the perfect crystal's density, g/cm³": 4.6, "swelling over the perfect crystal with as many sites, % by volume (unsure by 0.5 points or more)": 4.3, "the largest principal strain of any cell against the perfect crystal, at equal volumes, % (unsure by up to 2 points)": 8.2, "rms move of the atoms from their sites, Å": 0.12, "shortest and typical distance from an atom of the first element to the nearest of the second, Å": {"Nb–Nb": [2.71, 2.84], "Nb–Al": [2.66, 2.76], "Al–Al": [2.66, 2.77]}}, "the first cell": {"vectors, Å": [[-8.094, 8.08, -7.935], [4.013, 12.151, 7.994], [12.181, 4.007, -8.002]], "atoms, Å": [["Al", 4.16, 12.13, -11.87], ["Al", -6.07, 8.03, -5.97], ["Al", 4.17, 14.12, -13.94], ["Al", -4.02, 20.16, 0.04], ["Al", 0.0, 10.12, -9.97], ["Al", 6.05, 4.07, -2.09], ["Al", -2.14, 8.11, -6.04], ["Al", 10.09, 10.1, -7.94], ["Al", -0.1, 6.1, -1.97], ["Al", -2.1, 6.17, -3.96], ["Al", -0.12, 8.12, -3.97], ["Al", 1.86, 8.12, -5.99], ["Al", -0.1, 10.16, -6.02], ["Al", 1.96, 10.08, -7.99], ["Al", 4.06, 10.08, -9.88], ["Al", 2.06, 12.09, -9.9], ["Al", 2.14, 10.06, -11.89], ["Al", 4.13, 16.13, -11.83], ["Al", 2.04, 4.12, 1.96], ["Al", 12.2, 10.08, -6.02], ["Al", -0.01, 4.08, -0.04], ["Al", 2.01, 6.1, -0.08], ["Al", 2.09, 8.22, -2.0], ["Al", 1.88, 6.08, -4.0], ["Al", 4.01, 10.18, -6.05], ["Al", 4.07, 7.97, -7.94], ["Al", 6.19, 10.15, -7.9], ["Al", 8.12, 10.12, -9.95], ["Al", 6.1, 12.15, -9.89], ["Al", 6.11, 10.1, -11.88], ["Al", -2.12, 12.16, -6.03], ["Al", 4.03, 6.13, 1.95], ["Al", 4.02, 4.06, -0.17], ["Al", 5.94, 6.07, -0.17], ["Al", 8.07, 6.02, -2.09], ["Al", 6.03, 7.96, -2.18], ["Al", 8.21, 8.04, -4.08], ["Al", 10.22, 8.07, -5.95], ["Al", 8.15, 10.11, -5.85], ["Al", 8.16, 8.02, -7.83], ["Al", 4.16, 14.18, -9.86], ["Al", 2.06, 16.17, -9.89], ["Al", 2.24, 14.14, -11.88], ["Al", 10.13, 14.1, -7.88], ["Al", 0.0, 10.06, -1.9], ["Al", -2.11, 10.08, -4.0], ["Al", -0.12, 12.14, -3.98], ["Al", 1.97, 12.16, -6.01], ["Al", -0.12, 14.15, -5.95], ["Al", 2.04, 8.07, 1.93], ["Al", 0.07, 10.04, 2.04], ["Al", 0.04, 8.11, -0.01], ["Al", 4.02, 10.16, -2.09], ["Al", 1.88, 12.04, -2.0], ["Al", 1.93, 10.15, -4.04], ["Al", 3.99, 12.22, -4.05], ["Al", 6.12, 12.22, -5.92], ["Al", 4.05, 14.25, -6.02], ["Al", 4.09, 12.2, -7.94], ["Al", 6.23, 14.24, -7.85], ["Al", 8.14, 14.13, -9.9], ["Al", 6.17, 14.23, -11.88], ["Al", 6.14, 18.22, -7.92], ["Al", -3.96, 14.12, -1.88], ["Al", 6.1, 20.18, -9.88], ["Al", 6.1, 18.08, -11.89], ["Al", 3.97, 8.08, 4.01], ["Al", 6.06, 8.06, 1.94], ["Al", 4.03, 10.07, 2.02], ["Al", 4.04, 8.08, -0.09], ["Al", 6.11, 10.05, -0.2], ["Al", 8.11, 10.05, -2.1], ["Al", 6.01, 10.18, -4.01], ["Al", 10.16, 12.16, -5.85], ["Al", 8.16, 12.16, -7.85], ["Al", 0.0, 16.12, -3.9], ["Al", 1.9, 16.11, -6.0], ["Al", 2.03, 18.14, -7.94], ["Al", 10.2, 12.13, -1.95], ["Al", -1.93, 14.1, 0.16], ["Al", -0.03, 14.12, -1.94], ["Al", -2.03, 16.1, -1.94], ["Al", 12.19, 16.16, -3.89], ["Al", 2.05, 12.12, 2.02], ["Al", 0.06, 14.15, 2.06], ["Al", 1.98, 14.11, 0.01], ["Al", 4.01, 14.12, -1.97], ["Al", 1.95, 14.09, -3.95], ["Al", 4.04, 16.17, -4.02], ["Al", 4.07, 18.22, -5.94], ["Al", 4.09, 16.16, -7.96], ["Al", 6.12, 22.23, -7.9], ["Al", -4.08, 18.19, -1.94], ["Al", 1.94, 10.13, 4.13], ["Al", 3.99, 12.08, 3.95], ["Al", 6.07, 11.98, 1.97], ["Al", 4.02, 14.09, 1.91], ["Al", 4.11, 12.08, -0.03], ["Al", 6.15, 14.11, -0.03], ["Al", 6.11, 14.23, -3.99], ["Al", 8.08, 16.2, -3.91], ["Al", 10.23, 16.1, -5.86], ["Al", 8.17, 18.22, -5.88], ["Al", -0.02, 18.16, -2.05], ["Al", 8.0, 12.08, 3.93], ["Al", 10.02, 12.09, 2.01], ["Al", 8.02, 14.12, 1.94], ["Al", 12.15, 14.15, -1.92], ["Al", 10.17, 16.19, -1.87], ["Al", 10.27, 14.14, -3.95], ["Al", 4.06, 22.13, -5.97], ["Al", 4.05, 20.21, -7.88], ["Al", 8.17, 8.02, -11.91], ["Al", 1.93, 16.24, 2.05], ["Al", -4.1, 6.08, -5.95], ["Al", 0.05, 16.14, -0.05], ["Al", 3.94, 18.22, -1.99], ["Al", 1.95, 20.25, -2.06], ["Al", 2.06, 18.14, -4.01], ["Al", 10.21, 5.92, -7.99], ["Al", -0.04, 2.04, -2.01], ["Al", -2.06, 4.06, -1.94], ["Al", 2.02, 14.15, 4.03], ["Al", -0.05, 4.04, -3.99], ["Al", 3.92, 16.26, 0.04], ["Al", 1.9, 6.06, -7.94], ["Al", 8.13, 18.14, -1.86], ["Al", 6.12, 18.19, -3.89], ["Al", 10.19, 20.23, -5.9], ["Al", 8.19, 22.16, -5.95], ["Al", 8.12, 20.22, -7.95], ["Al", 2.0, 2.04, -0.11], ["Al", 4.02, 1.95, -2.18], ["Al", 1.97, 4.09, -2.05], ["Al", 5.96, 14.2, 3.94], ["Al", 4.0, 3.95, -4.09], ["Al", 6.09, 3.97, -6.0], ["Al", 8.05, 16.19, 0.05], ["Al", 12.19, 18.13, -1.88], ["Al", 6.19, 7.96, -9.88], ["Al", 10.17, 18.19, -3.93], ["Al", 0.08, 12.0, -11.95], ["Al", 2.17, 12.0, -13.85], ["Al", 12.23, 16.12, 0.06], ["Nb", -2.1, 10.17, -8.11], ["Nb", 10.11, 14.17, 3.9], ["Nb", -4.16, 8.14, -3.95], ["Nb", -4.16, 10.17, -6.03], ["Nb", -4.13, 8.13, -8.04], ["Nb", -2.07, 8.13, -1.92], ["Nb", -0.1, 8.11, -8.02], ["Nb", 3.95, 6.09, -2.21], ["Nb", 3.94, 8.18, -4.11], ["Nb", 6.05, 8.15, -5.94], ["Nb", -4.03, 12.16, -3.97], ["Nb", 6.15, 5.88, -4.15], ["Nb", 2.01, 14.14, -7.98], ["Nb", -1.97, 12.0, -1.93], ["Nb", -0.03, 12.18, -7.98], ["Nb", 12.3, 12.06, -3.99], ["Nb", 2.11, 10.16, 0.04], ["Nb", 6.2, 16.19, -9.81], ["Nb", 5.97, 12.24, -2.08], ["Nb", 8.11, 12.14, -3.87], ["Nb", 8.18, 14.18, -5.81], ["Nb", -0.04, 18.1, -5.94], ["Nb", 8.0, 8.04, -0.12], ["Nb", 4.07, 18.2, -9.91], ["Nb", 10.27, 10.04, -3.97], ["Nb", -2.12, 14.24, -3.93], ["Nb", 0.01, 12.08, 0.13], ["Nb", 2.15, 16.06, -2.0], ["Nb", 6.09, 16.32, -5.9], ["Nb", 14.26, 16.14, -2.02], ["Nb", 8.21, 14.2, -2.05], ["Nb", 5.93, 16.15, -1.95], ["Nb", 8.29, 16.2, -7.83], ["Nb", -1.99, 18.08, -0.07], ["Nb", 5.9, 12.22, 5.86], ["Nb", -2.11, 18.03, -3.93], ["Nb", 8.08, 12.0, -0.07], ["Nb", 10.1, 14.18, 0.11], ["Nb", 4.03, 20.25, -3.93], ["Nb", 6.16, 20.16, -5.89], ["Nb", 1.85, 18.2, -0.04], ["Nb", 5.93, 16.1, 1.89], ["Nb", -0.08, 6.07, -5.91], ["Nb", 2.07, 7.98, -9.94], ["Nb", 8.22, 20.22, -3.86], ["Nb", 3.87, 6.03, -5.89], ["Nb", 6.19, 5.96, -7.8], ["Nb", 8.41, 5.93, -5.89]]}, "notes_on_the_results": {"doubts": ["A cell changed its shape by 8%, which a film's surroundings might not allow. So it may no longer have the named structure."]}, "run_times": ["relaxations with the learned potential PET-MAD, and not DFT, 4 runs (192 atoms): 24 to 39 s each on 4 vCPUs (Intel Xeon).", "PBEsol relaxation, in VASP, 4 runs (192 atoms): 387 to 2,063 s each on 32 vCPUs (AMD EPYC, Intel Xeon).", "r²SCAN single point with optical matrix elements, in VASP, 6 runs (192 atoms): 1,126 to 2,906 s each on 32 vCPUs (AMD EPYC, Intel Xeon).", "PBEsol single point with optical matrix elements, in VASP, 6 runs (192 atoms): 732 to 1,068 s each on 32 vCPUs (AMD EPYC, Intel Xeon).", "LDA single point with optical matrix elements, in VASP, 6 runs (192 atoms): 772 to 2,264 s each on 32 vCPUs (AMD EPYC, Intel Xeon)."]}